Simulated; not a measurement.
{"formula": "LaIr3Ga4", "space_group": "P4/mmm", "property": "plasma frequency and Fermi velocity", "method": {"name": "r²SCAN", "program": "The DFT code and BoltzTraP2 26.3.1", "known_error": "In our tests on 28 metals, its plasma frequencies missed the measured ones by 13% in the median and were mostly too high, most of all in the magnets Fe and FeSn, at 1.7 and 2.6 times the measured."}, "notes": ["BoltzTraP2 interpolated the bands from 2176 irreducible k-points. The sums over the Fermi surface are at 300 K, without spin–orbit coupling. The plasma frequency is Drude's, unscreened. All electrons are taken to have one mean free path λ, which isn't calculated. Correlations that make electrons heavier are left out."], "structure": {"cell": {"a": 4.2, "c": 8.315}, "sites": [["La", "1a", 0, 0, 0], ["Ir", "1b", 0, 0, 0.5], ["Ir", "2h", 0.5, 0.5, 0.1535], ["Ga", "4i", 0, 0.5, 0.3278]], "relaxed_in": "r²SCAN", "starting_structure": "a calculated one from the Alexandria database"}, "values": {"plasma_frequency_eV": 5.02, "rms_fermi_velocity_1e5_m_per_s": 5.53, "resistivity_times_mean_free_path_1e-16_ohm_m2": 11.2, "lowest_plasma_frequency_eV": 4.25, "highest_plasma_frequency_eV": 5.36, "resistivity_times_mean_free_path_along_best_axis_1e-16_ohm_m2": 9.9, "resistivity_times_mean_free_path_along_worst_axis_1e-16_ohm_m2": 15.2}, "ground_state": {"method": "r²SCAN", "program": "dft", "energy_above_hull_meV_per_atom": 97, "magnetic_order": "none"}, "notes_on_the_results": {"notes": ["The plasma frequency is 5.36 eV in the ab plane and 4.25 along c, with a root mean square of 5.02. On their own k-mesh, these sums have 0.58 states per eV and atom at the Fermi level.", "The resistivity times λ is 9.90 × 10⁻¹⁶ Ω m² in the ab plane and 15.2 along c, with a harmonic mean of 11.2."]}, "run_times": {"this_property": ["r²SCAN single point with band energies, 2 runs (8 atoms, 294 k-points): 19 s (bands at 60 k-points) and 24 s (bands at 147 k-points) on 4 vCPUs (Intel Xeon).", "r²SCAN single point with band energies, 8 runs (8 atoms, 294 k-points): from 8 s to 24 s (both of those: bands at 320 k-points) on 16 vCPUs, summing to 2.0 min.", "BoltzTraP2, band interpolation and Boltzmann transport, 5 runs (8 atoms, 8 bands): from 5 s (60 irreducible k-points) to 32 s (2,176 irreducible k-points) on 4 vCPUs (Intel Xeon), summing to 59 s.", "Together these used 39 vCPU-minutes."]}}